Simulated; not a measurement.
{"what": "the N 1s and Ti 2p XPS lines at a defect", "defect": "interstitial H", "place": "2.7 Å inside the electrode from interface 1", "stack": "monoclinic HfO₂(010) between TiN(001) electrodes with 3.7 more O per nm²", "series": ["XPS lines: Interstitial H inside the electrode, for monoclinic HfO₂ between electrodes, by the electrode"], "model": "The clean cell has 296 atoms and an area of 107 Å², with sides of 10.6 and 10.7 Å. It repeats the electrode and the oxide with no vacuum, so it's a shorted capacitor with two interfaces, whose outer planes of metal are 21.8 Å apart. The electrode is 5 atomic planes of rock-salt TiN(001). It's strained by +2.5% and −3.0% in the plane, to fit the oxide, which has r²SCAN's lattice. The oxide has 4 O atoms beyond its formula for each interface. From interface 1 to 2, its planes of 8 cations have 12, 16, 16, 16, 16, 16, 16 and 12 O atoms before, between and after them. The learned potential PET-MAD annealed its faces from 2200 K, with springs that kept the electrode whole and the layers from mixing. r²SCAN took the lowest of 3 such stacks, tried 14 local disturbances on it (none of the last round lowered it by over 0.06 eV), and relaxed its atoms and period. It is one model, and a real interface has many structures. ", "method": "XPS binding energies by ΔSCF in VASP 6.6.1, with plane waves to 420 eV and PAW potentials, in the meta-GGA r²SCAN, the meta-GGA LAK and the GGA PBEsol, each self-consistent. A binding energy is the total energy with one core electron taken from one atom, less the ground state's, with the atoms held. The valence electrons relax about the hole. The hole is spherical and has no spin, and the other core electrons are frozen, so there are no multiplets, spin–orbit splittings, satellites or widths. The structures were relaxed beforehand in our DFT code's r²SCAN. The runs have the one k-point (¼, ¼, 0), 0.2 eV of Gaussian smearing and no spin. The electron goes to the Fermi level, so the cell stays neutral. The hole's periodic images are removed by this study's own model of a Gaussian charge between grounded plates, with the oxide's calculated optical permittivity. The metal's electrons screen the hole, partly on its own atom, whose gain is counted in the bands within about 1 eV of the Fermi level. Holes are made only in the metal and within about 5.5 Å of it, since in so small a cell a further one and its images can pull the oxide's conduction band down to the Fermi level. The defect has the lowest form that a search found near its site, from starts that were built by rule or proposed by learned potentials. It's named as it was built, and its bonds show what it became. Only a few of the added and near atoms have a hole. Most near ones were picked for a bond to an added atom or for the largest change of their potential in our DFT code, so they aren't typical. The Fermi level sets its charge. Its own images are removed by that model too, with the static permittivity and a charge that is fitted to the far atoms' levels. The PAW files are H, Hf_sv_GW, N, O and Ti_sv. Where mixing didn't settle, a run went on by direct minimisation, and any error from FEXCP is that first try's.", "known_errors": "Against measurements, this study's HSE06 values (r²SCAN's at metals) were off on average by 0.32 eV (28.4%) in 55 shifts of atoms at interfaces or defects (with the right sign in 50 of the 51 of 0.3 eV or more), 0.33 eV (12.1%) in 16 shifts between layers (with the right sign in 16 of the 16 of 0.3 eV or more) and 0.42 eV (42% of a typical shift of 1 eV) in 38 lines counted from another element's or from a metal's Fermi level. Our marks are 25% with nine right signs in ten for each of the first two groups, and 0.5 eV for the third. By those, the first misses. Without GeO₂'s values, whose miss led us to change Ge's PAW file, the first group was 0.29 eV (26.6%) off, and the first misses. 49 more measured values have no calculated one. A measured peak's assignment to a bonding is itself often inferred, and some were measured on another shell, as Ga's and Ge's 3d. As a test of the frozen core, HSE06's shifts between gas molecules were set against all-electron ΔSCF in PySCF: N 1s was, on average over 5 shifts, 0.07 eV (2%) off; Ti 2p was, in one shift, 0.29 eV (7%) too large. The oxide's binding energies include this model's interface dipole, and are probably too high: against 18 measurements, such stacks' barriers for electrons in our DFT code's HSE06 were 0.8 eV off on average (25%) with oxidised interfaces and 1.3 eV (42%) with stoichiometric ones, mostly too low. In r²SCAN, in two stacks on Ru, a 4 × 4 mesh of k-points lowered the metal's line by 0.12 to 0.13 eV, which can be most of a metal atom's shift, and six of the oxide's by up to 0.06 eV (6% of a shift of 1 eV). In four stacks, twice the area moved eight of the oxide's lines by −0.07 to +0.12 eV. It raised most those whose hole draws part of an electron into the oxide, as happens where the barrier is low. ", "conventions": "A shift is positive where the binding energy is higher, and counts from a layer's mean line in the clean stack: N 1s and Ti 2p from that of the electrode. A mean line is that of the layer's regular inner atoms, with their mean initial state and the mean screening of up to three of them. In the oxide they are those 3 to 5.5 Å from the metal, which screens them more than it would a thick film, and so unevenly that this zero is uncertain by a few tenths of an eV. A shift's initial-state part is that of the core's Kohn–Sham level in the ground state, and its final-state part is the rest, which comes from how the hole is screened. Each binding energy is calculated as a difference from the same line in a gas, and put on an absolute scale by the measured N 1s at 405.56 eV in NH₃ (as given in Huang, J. Chem. Theory Comput., 20, 7990, 2024) and Ti 2p₃/₂ at 465.4 eV in TiCl₄ (as given in Kahk, Faraday Discuss., 236, 364, 2022). A shift uses no measured value. Bader charges are our DFT code's, in r²SCAN, without the hole. Atoms keep their numbers in the clean stack. A depth counts from the plane that divides two layers, which an interface's own atoms can lie on either side of. Added atoms follow the last. A change is an atom's binding energy with the defect, less its own in the clean stack. Places in Å count from the defect's centre, with z across the layers.", "mean_lines_of_the_clean_stack": [{"line": "Ti 2p", "layer": "electrode", "inner_atoms": 12, "of_which_a_hole_counts_in_the_mean": 1, "shift_eV": "the zero", "Ti 2p₃/₂ binding energy from the Fermi level, eV": {"r²SCAN": 454.97, "LAK": 454.84, "PBEsol": 455.43}, "standard_deviation_of_their_initial_state_shifts_in_PBEsol_eV": 0.02}, {"line": "N 1s", "layer": "electrode", "inner_atoms": 12, "of_which_a_hole_counts_in_the_mean": 1, "shift_eV": "the zero", "N 1s binding energy from the Fermi level, eV": {"r²SCAN": 397.16, "LAK": 397.1, "PBEsol": 397.37}, "standard_deviation_of_their_initial_state_shifts_in_PBEsol_eV": 0.01}], "the_same_atoms_in_the_clean_stack": [{"atom": "N89", "place": "2.1 Å into the electrode from the electrode's outer plane at interface 1", "bonds_angstrom": {"Ti95": 2.086, "Ti93": 2.101, "Ti92": 2.11, "Ti96": 2.122, "Ti71": 2.182, "Ti119": 2.244}, "bader_charge": -1.8, "N 1s shift, eV": {"r²SCAN": -0.12, "LAK": -0.13, "PBEsol": -0.11}, "parts_of_PBEsol's_shift_eV": {"initial_state": -0.11, "final_state": 0.0}, "N 1s binding energy from the Fermi level, eV": {"r²SCAN": 397.04, "LAK": 396.97, "PBEsol": 397.26}}, {"atom": "Ti71", "place": "4.2 Å into the electrode from the electrode's outer plane at interface 2", "bonds_angstrom": {"N68": 2.09, "N60": 2.104, "N69": 2.116, "N59": 2.126, "N41": 2.133, "N89": 2.182}, "bader_charge": 1.79, "Ti 2p shift, eV": {"r²SCAN": 0.02, "LAK": 0.01, "PBEsol": 0.01}, "parts_of_PBEsol's_shift_eV": {"initial_state": 0.01, "final_state": 0.0}, "Ti 2p₃/₂ binding energy from the Fermi level, eV": {"r²SCAN": 454.98, "LAK": 454.85, "PBEsol": 455.44}}, {"atom": "Ti92", "place": "2.2 Å into the electrode from the electrode's outer plane at interface 1", "bonds_angstrom": {"N59": 2.089, "N88": 2.094, "N80": 2.105, "N107": 2.108, "N89": 2.11, "N79": 2.136}, "bader_charge": 1.86, "Ti 2p shift, eV": {"r²SCAN": 0.12, "LAK": 0.13, "PBEsol": 0.07}, "parts_of_PBEsol's_shift_eV": {"initial_state": 0.07, "final_state": 0.0}, "Ti 2p₃/₂ binding energy from the Fermi level, eV": {"r²SCAN": 455.08, "LAK": 454.96, "PBEsol": 455.5}}], "with_the_defect": [{"place": "2.7 Å into the electrode from the electrode's outer plane at interface 1", "new_bonds_angstrom": {"Ti71–H297": 1.97, "N89–H297": 1.04, "Ti92–H297": 1.92, "Ti95–H297": 1.92}, "atoms_with_a_hole": [{"atom": "N89", "which": "bonded to the added H", "place": "2.1 Å into the electrode from the electrode's outer plane at interface 1", "bonds_angstrom": {"H297": 1.036, "Ti93": 2.152, "Ti96": 2.165, "Ti119": 2.288}, "bader_charge": -1.58, "N 1s shift, eV": {"r²SCAN": 0.59, "LAK": 0.66, "PBEsol": 0.47}, "parts_of_PBEsol's_shift_eV": {"initial_state": 0.16, "final_state": 0.31}, "N 1s binding energy from the Fermi level, eV": {"r²SCAN": 397.75, "LAK": 397.76, "PBEsol": 397.85}, "change_eV": {"r²SCAN": 0.71, "LAK": 0.79, "PBEsol": 0.58}, "parts_of_PBEsol's_change_eV": {"initial_state": 0.26, "final_state": 0.32}}, {"atom": "Ti71", "which": "bonded to the added H", "place": "4.1 Å into the electrode from the electrode's outer plane at interface 2", "bonds_angstrom": {"H297": 1.968, "N41": 2.017, "N60": 2.083, "N69": 2.089, "N68": 2.12, "N59": 2.166}, "bader_charge": 1.74, "Ti 2p shift, eV": {"r²SCAN": -0.17, "LAK": -0.18, "PBEsol": -0.17}, "parts_of_PBEsol's_shift_eV": {"initial_state": -0.18, "final_state": 0.01}, "Ti 2p₃/₂ binding energy from the Fermi level, eV": {"r²SCAN": 454.8, "LAK": 454.66, "PBEsol": 455.26}, "change_eV": {"r²SCAN": -0.18, "LAK": -0.19, "PBEsol": -0.18}, "parts_of_PBEsol's_change_eV": {"initial_state": -0.2, "final_state": 0.02}}, {"atom": "Ti92", "which": "bonded to the added H", "place": "2.1 Å into the electrode from the electrode's outer plane at interface 1", "bonds_angstrom": {"H297": 1.924, "N79": 1.985, "N80": 2.055, "N107": 2.085, "N59": 2.126, "N88": 2.156}, "bader_charge": 1.81, "Ti 2p shift, eV": {"r²SCAN": -0.09, "LAK": -0.09, "PBEsol": -0.12}, "parts_of_PBEsol's_shift_eV": {"initial_state": -0.11, "final_state": -0.01}, "Ti 2p₃/₂ binding energy from the Fermi level, eV": {"r²SCAN": 454.87, "LAK": 454.74, "PBEsol": 455.31}, "change_eV": {"r²SCAN": -0.21, "LAK": -0.22, "PBEsol": -0.19}, "parts_of_PBEsol's_change_eV": {"initial_state": -0.19, "final_state": 0.0}}], "near_atoms_angstrom": {"H297": [0.0, 0.0, 0.0], "N89": [-0.68, -0.5, 0.6], "Ti95": [1.55, -0.98, 0.57], "Ti92": [-0.37, 1.81, 0.55], "Ti71": [-0.7, -0.52, -1.76], "N88": [1.7, 1.22, 0.58], "N68": [1.38, -0.9, -1.58], "N59": [-0.36, 1.61, -1.57], "Ti70": [1.69, 1.19, -1.54], "Ti93": [-2.78, -0.03, 0.51], "Ti96": [-0.96, -2.65, 0.52], "Ti119": [-0.56, -0.45, 2.88], "N107": [-0.33, 1.61, 2.62], "N116": [1.42, -0.88, 2.65], "N60": [-2.72, -0.05, -1.59], "N69": [-0.97, -2.58, -1.6], "N80": [-2.41, 2.05, 0.58]}, "PBEsol's initial-state changes of the near atoms' lines, with no hole, eV": {"N89 1s": 0.26, "Ti95 2p": -0.17, "Ti92 2p": -0.19, "Ti71 2p": -0.2, "N88 1s": 0.0, "N68 1s": 0.03, "N59 1s": 0.03, "Ti70 2p": 0.1, "Ti93 2p": 0.03, "Ti96 2p": 0.02, "Ti119 2p": 0.12, "N107 1s": 0.02, "N116 1s": 0.03, "N60 1s": 0.03, "N69 1s": 0.04, "N80 1s": 0.09}}], "agreement_of_the_functionals_on_the_changes": {"margin": 0.1, "all methods": {"on_each_atom's_sign": {"agree": 3, "disagree": 0}, "on_each_pair's_order": {"agree": 2, "disagree": 0, "too_close_to_tell": 1}}, "LAK against r²SCAN": {"on_each_atom's_sign": {"agree": 3, "disagree": 0}, "on_each_pair's_order": {"agree": 2, "disagree": 0, "too_close_to_tell": 1}, "mean_difference": 0.02, "mean_absolute_difference_as_percent_of_the_mean_size": 9.1, "mean_absolute_difference_in_changes_between_atoms_as_percent_of_their_mean_size": 9.8}, "PBEsol against r²SCAN": {"on_each_atom's_sign": {"agree": 3, "disagree": 0}, "on_each_pair's_order": {"agree": 2, "disagree": 0, "too_close_to_tell": 1}, "mean_difference": -0.0367, "mean_absolute_difference_as_percent_of_the_mean_size": 13.6, "mean_absolute_difference_in_changes_between_atoms_as_percent_of_their_mean_size": 16.3}}, "median minutes for one hole on 32 CPUs, with each functional starting from the last one's orbitals": {"PBEsol": 12.7, "r²SCAN": 12.2, "LAK": 16.1}, "run_times": ["single points of the ground state in VASP, in PBEsol, then r²SCAN, then LAK, 2 runs (296 to 297 atoms): 2,125 to 3,055 s each on 32 vCPUs (AMD EPYC).", "single points with a core hole in VASP, in PBEsol, then r²SCAN, then LAK, 8 runs (296 to 297 atoms): 1,649 to 3,610 s each on 32 vCPUs (AMD EPYC, Intel Xeon)."]}